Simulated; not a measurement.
{"material": "Ag(111) on MoN(0001) (δ-MoN structure)", "family": "metal films on conducting carbides and nitrides", "design": {"metal": "Ag(111)", "substrate": "MoN(0001)"}, "interface": "Ag(111) on MoN(0001) (δ-MoN structure)", "metal_structure": "fcc", "model": "A clean film on a clean face, at 0 K. It is strained to a common cell with at least six of its atoms to a layer, and never to a smaller one or a multiple of that, even where the two lattices match, so it usually meets the face at many different sites. The work of adhesion is the work to part them, or twice the metal's surface energy if that is less. The contact angle follows from it by the Young–Dupré equation.", "method": "r²SCAN+rVV10 with PAW at 450 eV, in the DFT code. The learned potential PET-MAD searched for the face's reconstruction and the film's placing, and DFT relaxed the lowest that it found, with the ceramic's lower half held and the film's outer layers rigid. There is no dipole correction. Each material's crystal and surface energy, and an insulator's band edges, were calculated once beforehand, and aren't among this design's timed runs.", "check_against_measurements": {"summary": "The work of adhesion was compared with published wetting, mostly read at second hand (Samsonov 1980, Xiao 1996, Nicholas 1998, Frage 2002, and others). Nearly all is of liquid drops, whose works were divided by 0.78, the median ratio of the liquids' measured tensions to the calculated surface energies. Only six pairs on these crystals were scored, too few for a verdict. Changes between Ag, Cu, Co and Ni on TiN were 0.89 J/m² off, against 1.68 for predicting none. The one change of substrate was 2.7 J/m² off, against a single doubtful angle for Co on ZrN, so the least change is supported only for a change of metal. On TiN and TiC, Ag, Cu, Co and Sn came out 0.5 to 1.2 J/m² too high. Pairs that reacted in the laboratory or were disputed were left out, though some are allowed here, such as Co on TiC. The angle was not scored, and the height is unchecked. Those six are all on the rock salt structure. Two that were found later, Cu on Mo₂C and Ag on Ti₂SnC, were missed by 0.1 and 0.2 J/m². The second was calculated to wet fully, so its value is just twice silver's surface energy. The other structures are unchecked, as are films of Sb, Bi and compounds.", "properties": {"work of adhesion": {"bar": "missed, with an error in a change of 1.30 J/m² where at most 0.45 was allowed, on 4 independent changes where 8 were needed", "least_change_taken_as_resolved": "1.5 J/m²"}}}, "known_limit": "The work to part is the strained film's, while the metal's surface energy is the unstrained one. The contact angle, the cap on the work of adhesion and any interface energy therefore mix the two, and may be biased where the strain changes the film's area by over 5%, as it does in this cell. The size of that bias wasn't calculated.", "work_of_adhesion_J_per_m2": 1.76, "work_to_part_J_per_m2": 1.76, "work_to_part_before_sides_relax_J_per_m2": 2.02, "work_to_part_by_PET_MAD_J_per_m2": 1.27, "given_back_as_sides_relax_J_per_m2": {"film": 0.18, "ceramic": 0.09}, "contact_angle_degrees": 65, "metal_surface_energy_J_per_m2": 1.24, "ceramic_surface_energy_mean_of_both_faces_J_per_m2": 2.77, "first_layer_above_highest_ceramic_atom_angstrom": 1.74, "first_layer_to_nearest_ceramic_atom": {"Ag–N": {"least_angstrom": 2.22, "mean_angstrom": 2.47, "film_atoms": 13, "film_atoms_near_the_least": 10, "near_means_within_angstrom": 0.35}, "Ag–Mo": {"least_angstrom": 2.83, "mean_angstrom": 3.15, "film_atoms": 13, "film_atoms_near_the_least": 7, "near_means_within_angstrom": 0.35}}, "in_the_top_angstrom_of_a_cell_of_the_bare_face": "2 N", "area_angstrom2": 85.1, "film_principal_strains": [-0.0459, -0.0459], "angle_as_laid_between_film_shortest_in_plane_bond_and_face_shortest_repeat_degrees": 16.1, "k_mesh": [3, 3, 1], "crystals": ["MoN is indexed in P63mc, with a = 5.723 Å, c = 5.630 Å, as DFT relaxed it. It started from the Crystallography Open Database's entry 1532798, which PET-MAD relaxed first."], "structure_relaxed_by_PET_MAD": {"cell_angstrom": [[-8.585, 4.957, 0.0], [-0.0, -9.913, 0.0], [0.0, 0.0, 31.005]], "elements": ["N", "N", "N", "N", "N", "N", "N", "N", "N", "Mo", "Mo", "Mo", "Mo", "Mo", "Mo", "Mo", "Mo", "Mo", "Mo", "Mo", "Mo", "N", "N", "N", "N", "N", "N", "N", "N", "N", "N", "N", "N", "Mo", "Mo", "Mo", "Mo", "Mo", "Mo", "Mo", "Mo", "Mo", "Mo", "Mo", "Mo", "N", "N", "N", "N", "N", "N", "N", "N", "N", "N", "N", "N", "Mo", "Mo", "Mo", "Mo", "Mo", "Mo", "Mo", "Mo", "Mo", "Mo", "Mo", "Mo", "N", "N", "N", "N", "N", "N", "N", "N", "N", "N", "N", "N", "Mo", "Mo", "Mo", "Mo", "Mo", "Mo", "Mo", "Mo", "Mo", "Mo", "Mo", "Mo", "N", "N", "N", "Ag", "Ag", "Ag", "Ag", "Ag", "Ag", "Ag", "Ag", "Ag", "Ag", "Ag", "Ag", "Ag", "Ag", "Ag", "Ag", "Ag", "Ag", "Ag", "Ag", "Ag", "Ag", "Ag", "Ag", "Ag", "Ag", "Ag", "Ag", "Ag", "Ag", "Ag", "Ag", "Ag", "Ag", "Ag", "Ag", "Ag", "Ag", "Ag", "Ag", "Ag", "Ag", "Ag", "Ag", "Ag", "Ag", "Ag", "Ag", "Ag", "Ag", "Ag", "Ag"], "positions_angstrom": [[-5.732, -1.66, 5.509], [-0.009, -1.66, 5.509], [-2.871, -6.616, 5.509], [-1.429, -4.122, 5.507], [-4.291, 0.835, 5.507], [-7.153, -4.122, 5.507], [-1.439, -9.08, 5.5], [-4.301, -4.124, 5.5], [-7.163, 0.833, 5.5], [-2.863, -4.957, 6.669], [-5.725, -0.0, 6.669], [-0.001, -0.0, 6.669], [-7.198, 2.454, 6.607], [-1.475, -7.459, 6.607], [-4.337, -2.502, 6.607], [-1.388, -2.505, 6.612], [-4.25, 2.451, 6.612], [-7.111, -2.505, 6.612], [-0.003, -4.912, 6.61], [-2.865, 0.045, 6.61], [-5.726, -4.912, 6.61], [-2.858, -1.658, 7.914], [-5.72, 3.298, 7.914], [-8.582, -1.658, 7.914], [-1.422, -4.136, 8.093], [-4.283, 0.82, 8.093], [-7.145, -4.136, 8.093], [-7.176, 0.84, 8.061], [-1.452, -9.073, 8.061], [-4.314, -4.116, 8.061], [-8.584, 3.303, 8.106], [-2.861, -6.61, 8.106], [-5.722, -1.653, 8.106], [-2.931, -4.899, 9.484], [-5.793, 0.058, 9.484], [-0.07, -9.855, 9.484], [-1.541, -2.44, 9.449], [-4.403, 2.517, 9.449], [-7.264, -2.44, 9.449], [-2.814, -0.127, 9.457], [-5.675, -5.083, 9.457], [-8.537, -0.127, 9.457], [-4.172, -2.451, 9.453], [-7.034, 2.506, 9.453], [-1.311, -7.408, 9.453], [-0.0, -3.304, 10.747], [-2.862, 1.652, 10.747], [-5.723, -3.304, 10.747], [-4.293, -0.826, 10.925], [-7.155, 4.131, 10.925], [-1.432, -5.782, 10.925], [-2.862, -3.305, 10.925], [-5.723, 1.651, 10.925], [-0.0, -8.262, 10.925], [-1.43, -0.826, 10.925], [-4.292, -5.782, 10.925], [-7.154, -0.826, 10.925], [-2.82, -5.043, 12.336], [-5.684, -0.078, 12.325], [-8.552, -5.04, 12.32], [-7.266, 2.47, 12.303], [-1.536, -7.452, 12.282], [-4.398, -2.482, 12.301], [-1.339, -2.495, 12.295], [-4.197, 2.456, 12.284], [-7.058, -2.489, 12.301], [-0.044, -4.838, 12.271], [-2.906, 0.113, 12.271], [-5.767, -4.834, 12.263], [-2.869, -1.64, 13.671], [-5.743, -6.601, 13.645], [-0.005, -6.601, 13.659], [-1.439, -4.126, 13.739], [-4.299, 0.822, 13.736], [-7.179, -4.114, 13.726], [-7.129, 0.841, 13.696], [-1.418, -9.094, 13.678], [-4.259, -4.116, 13.686], [-0.028, -1.656, 16.15], [-2.926, -6.621, 16.122], [-5.796, -1.693, 16.152], [-2.869, -4.906, 15.11], [-5.728, 0.026, 15.095], [-0.006, -9.873, 15.077], [-1.421, -2.447, 15.002], [-4.289, -7.393, 14.964], [-7.192, -2.468, 15.044], [-2.853, 0.0, 15.082], [-5.717, -4.943, 15.02], [-8.566, -0.007, 15.056], [-4.283, -2.473, 15.074], [-7.113, 2.483, 15.093], [-1.451, -7.434, 15.01], [-7.23, 0.795, 16.259], [-1.499, -9.077, 16.249], [-4.409, -4.161, 16.258], [-12.344, 1.594, 18.365], [-9.816, 0.843, 17.52], [-7.188, 0.127, 18.436], [-13.032, 4.272, 17.758], [-11.709, -1.123, 18.366], [-9.024, -1.793, 17.581], [-15.038, 2.424, 18.32], [-11.113, -3.77, 18.367], [-8.39, -4.443, 18.115], [-14.388, -0.281, 17.892], [-10.446, 3.509, 17.85], [-7.794, -7.118, 18.382], [-13.754, -2.963, 17.634], [-12.882, 2.93, 20.689], [-10.199, 2.132, 20.314], [-7.585, 1.397, 20.838], [-13.524, 5.571, 20.266], [-12.164, 0.229, 20.793], [-9.541, -0.523, 20.161], [-6.939, -1.29, 20.803], [-11.548, -2.453, 20.812], [-8.921, -3.166, 20.528], [-6.245, -3.995, 20.659], [-10.884, -5.151, 20.725], [-8.25, -5.835, 20.76], [-14.167, -1.683, 20.331], [-13.952, 4.044, 23.152], [-11.311, 3.281, 23.152], [-8.669, 2.519, 23.152], [-6.028, 1.756, 23.152], [-13.292, 1.375, 23.152], [-10.65, 0.612, 23.152], [-8.009, -0.15, 23.152], [-12.632, -1.294, 23.152], [-9.99, -2.056, 23.152], [-7.348, -2.819, 23.152], [-11.971, -3.963, 23.152], [-9.33, -4.726, 23.152], [-6.688, -5.488, 23.152], [-11.751, 1.756, 25.505], [-9.11, 0.994, 25.505], [-6.468, 0.231, 25.505], [-12.412, 4.425, 25.505], [-11.091, -0.913, 25.505], [-8.449, -1.675, 25.505], [-14.393, 2.519, 25.505], [-10.43, -3.582, 25.505], [-7.789, -4.344, 25.505], [-13.732, -0.15, 25.505], [-9.77, 3.663, 25.505], [-7.128, -7.013, 25.505], [-13.072, -2.819, 25.505]]}, "structure_relaxed_by_DFT": {"cell_angstrom": [[-8.585, 4.957, 0.0], [-0.0, -9.913, 0.0], [0.0, 0.0, 31.005]], "elements": ["N", "N", "N", "N", "N", "N", "N", "N", "N", "Mo", "Mo", "Mo", "Mo", "Mo", "Mo", "Mo", "Mo", "Mo", "Mo", "Mo", "Mo", "N", "N", "N", "N", "N", "N", "N", "N", "N", "N", "N", "N", "Mo", "Mo", "Mo", "Mo", "Mo", "Mo", "Mo", "Mo", "Mo", "Mo", "Mo", "Mo", "N", "N", "N", "N", "N", "N", "N", "N", "N", "N", "N", "N", "Mo", "Mo", "Mo", "Mo", "Mo", "Mo", "Mo", "Mo", "Mo", "Mo", "Mo", "Mo", "N", "N", "N", "N", "N", "N", "N", "N", "N", "N", "N", "N", "Mo", "Mo", "Mo", "Mo", "Mo", "Mo", "Mo", "Mo", "Mo", "Mo", "Mo", "Mo", "N", "N", "N", "Ag", "Ag", "Ag", "Ag", "Ag", "Ag", "Ag", "Ag", "Ag", "Ag", "Ag", "Ag", "Ag", "Ag", "Ag", "Ag", "Ag", "Ag", "Ag", "Ag", "Ag", "Ag", "Ag", "Ag", "Ag", "Ag", "Ag", "Ag", "Ag", "Ag", "Ag", "Ag", "Ag", "Ag", "Ag", "Ag", "Ag", "Ag", "Ag", "Ag", "Ag", "Ag", "Ag", "Ag", "Ag", "Ag", "Ag", "Ag", "Ag", "Ag", "Ag", "Ag"], "positions_angstrom": [[-5.732, -1.66, 5.509], [-0.009, -1.66, 5.509], [-2.871, -6.616, 5.509], [-1.429, -4.122, 5.507], [-4.291, 0.835, 5.507], [-7.153, -4.122, 5.507], [-1.439, -9.08, 5.5], [-4.301, -4.124, 5.5], [-7.163, 0.833, 5.5], [-2.863, -4.957, 6.669], [-5.725, -0.0, 6.669], [-0.001, -0.0, 6.669], [-7.198, 2.454, 6.607], [-1.475, -7.459, 6.607], [-4.337, -2.502, 6.607], [-1.388, -2.505, 6.612], [-4.25, 2.451, 6.612], [-7.111, -2.505, 6.612], [-0.003, -4.912, 6.61], [-2.865, 0.045, 6.61], [-5.726, -4.912, 6.61], [-2.858, -1.658, 7.914], [-5.72, 3.298, 7.914], [-8.582, -1.658, 7.914], [-1.422, -4.136, 8.093], [-4.283, 0.82, 8.093], [-7.145, -4.136, 8.093], [-7.176, 0.84, 8.061], [-1.452, -9.073, 8.061], [-4.314, -4.116, 8.061], [-8.584, 3.303, 8.106], [-2.861, -6.61, 8.106], [-5.722, -1.653, 8.106], [-2.931, -4.899, 9.484], [-5.793, 0.058, 9.484], [-0.07, -9.855, 9.484], [-1.541, -2.44, 9.449], [-4.403, 2.517, 9.449], [-7.264, -2.44, 9.449], [-2.814, -0.127, 9.457], [-5.675, -5.083, 9.457], [-8.537, -0.127, 9.457], [-4.172, -2.451, 9.453], [-7.034, 2.506, 9.453], [-1.311, -7.408, 9.453], [0.0, -3.304, 10.747], [-2.862, 1.652, 10.747], [-5.723, -3.304, 10.747], [-4.293, -0.826, 10.925], [-7.155, 4.131, 10.925], [-1.432, -5.782, 10.925], [-2.862, -3.305, 10.925], [-5.723, 1.651, 10.925], [0.0, -8.262, 10.925], [-1.43, -0.826, 10.925], [-4.292, -5.782, 10.925], [-7.154, -0.826, 10.925], [-2.841, -5.003, 12.298], [-5.706, -0.039, 12.277], [-8.571, -4.995, 12.274], [-7.238, 2.42, 12.269], [-1.508, -7.5, 12.252], [-4.372, -2.531, 12.274], [-1.374, -2.518, 12.272], [-4.231, 2.433, 12.263], [-7.098, -2.517, 12.274], [-0.009, -4.835, 12.283], [-2.874, 0.116, 12.283], [-5.734, -4.834, 12.271], [-2.859, -1.632, 13.696], [-5.728, -6.593, 13.656], [-0.003, -6.604, 13.677], [-1.432, -4.106, 13.767], [-4.296, 0.835, 13.758], [-7.172, -4.103, 13.748], [-7.132, 0.843, 13.709], [-1.426, -9.094, 13.705], [-4.274, -4.109, 13.716], [0.02, -1.626, 16.125], [-2.886, -6.593, 16.08], [-5.751, -1.663, 16.124], [-2.868, -4.891, 15.089], [-5.728, 0.03, 15.063], [-0.006, -9.866, 15.059], [-1.409, -2.43, 15.022], [-4.292, -7.387, 14.982], [-7.192, -2.46, 15.049], [-2.833, 0.009, 15.083], [-5.706, -4.941, 15.03], [-8.546, 0.008, 15.057], [-4.288, -2.475, 15.056], [-7.122, 2.478, 15.058], [-1.462, -7.437, 14.994], [-7.16, 0.837, 16.237], [-1.429, -9.043, 16.244], [-4.364, -4.129, 16.251], [-12.316, 1.644, 18.258], [-9.804, 0.876, 17.492], [-7.155, 0.145, 18.347], [-12.976, 4.332, 17.694], [-11.688, -1.079, 18.271], [-8.958, -1.747, 17.516], [-14.984, 2.443, 18.218], [-11.063, -3.712, 18.271], [-8.346, -4.392, 18.043], [-14.35, -0.275, 17.914], [-10.411, 3.552, 17.878], [-7.774, -7.096, 18.28], [-13.742, -2.947, 17.631], [-12.902, 2.938, 20.571], [-10.225, 2.136, 20.302], [-7.604, 1.409, 20.714], [-13.532, 5.585, 20.218], [-12.196, 0.241, 20.666], [-9.553, -0.505, 20.087], [-6.952, -1.273, 20.678], [-11.557, -2.429, 20.685], [-8.936, -3.147, 20.432], [-6.273, -3.971, 20.547], [-10.904, -5.128, 20.609], [-8.275, -5.819, 20.628], [-14.191, -1.678, 20.351], [-13.956, 4.06, 23.0], [-11.315, 3.297, 23.0], [-8.673, 2.534, 23.0], [-6.031, 1.772, 23.0], [-13.296, 1.391, 23.0], [-10.654, 0.628, 23.0], [-8.013, -0.134, 23.0], [-12.635, -1.278, 23.0], [-9.994, -2.041, 23.0], [-7.352, -2.804, 23.0], [-11.975, -3.947, 23.0], [-9.333, -4.71, 23.0], [-6.692, -5.472, 23.0], [-11.755, 1.772, 25.353], [-9.113, 1.009, 25.353], [-6.472, 0.247, 25.353], [-12.415, 4.441, 25.353], [-11.094, -0.897, 25.353], [-8.453, -1.66, 25.353], [-14.396, 2.534, 25.353], [-10.434, -3.566, 25.353], [-7.792, -4.329, 25.353], [-13.736, -0.134, 25.353], [-9.774, 3.678, 25.353], [-7.132, -6.998, 25.353], [-13.076, -2.803, 25.353]]}, "run_times": ["search of a film's placings with PET-MAD (148 atoms): 124 s on 16 vCPUs (AMD EPYC).", "r²SCAN+rVV10 relaxation of a slab, 5 runs (52 to 148 atoms): 70 to 1,985 s each on 16 vCPUs (AMD EPYC, Intel Xeon)."]}